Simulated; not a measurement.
{"formula": "Ti6AgSn", "space_group": "P-6m2", "property": "Bader charges", "method": {"name": "r²SCAN, with Bader's analysis of the density", "program": "our DFT code", "known_error": "In our tests on over 100 crystals, our DFT code's and VASP's mean charges of an element differed by 0.01 e in the median, and by about 0.3 e at most, in perchlorates, where our DFT code's match a calculation with all the electrons."}, "notes": ["Sites are numbered by element in the order of the structure's list, and are given only where an element's atoms differ by 0.05 e or more.", "A Bader charge is not an oxidation state: in a salt it's usually smaller, and in an alloy it also counts how the atoms share the space.", "Our own script averages the atoms' charges, and gives any maximum of the density on a bond between two like atoms of a non-metal or metalloid to those atoms.", "Electrons between the atoms, as in an electride, count as an atom's unless the density has a maximum there.", "The values leave out spin–orbit coupling.", "The remaining notes are on the crystal's structure and ground state.", "r²SCAN can give a metal moments that are too large, or that the real one lacks, and can choose the wrong order."], "caution": "The crystal's structure or ground state is in some doubt; see the notes after the results.", "structure": {"cell": {"a": 5.852, "c": 4.781}, "sites": [["Ti", "3j", 0.4996, 0.5004, 0], ["Ti", "3k", 0.8315, 0.1685, 0.5], ["Ag", "1a", 0, 0, 0], ["Sn", "1d", "1/3", "2/3", 0.5]], "relaxed_in": "r²SCAN", "starting_structure": "a calculated one from the Alexandria database"}, "values": {"mean_charges_e": {"Ti": 0.59, "Ag": -1.71, "Sn": -1.81}, "charges_of_unlike_sites_e": {"Ti1": 0.65, "Ti2": 0.52}, "mean_basin_volumes_Å3": {"Ti": 14.7, "Ag": 25.1, "Sn": 28.2}}, "ground_state": {"method": "r²SCAN", "program": "our DFT code", "energy_above_hull_meV_per_atom": 63, "magnetic_order": "antiferromagnetic"}, "notes_on_the_results": {"notes": ["The remaining notes are on the crystal's structure and ground state.", "In its magnetic order, a distortion strains the crystal by up to 1.0% and shifts atoms by up to 0.05 Å, which is averaged out in the structure that is given."]}, "run_times": {"this_property": ["Our DFT code, r²SCAN single point with Bader charges (16 atoms, 550 k-points, spin-polarised): 3.5 min on 16 vCPUs (AMD EPYC)."]}}